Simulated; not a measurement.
{"formula": "La3Rh2Pt7", "space_group": "R-3m", "property": "optical response and colour of a metal", "method": {"name": "r²SCAN", "program": "dft", "known_error": "In our tests on 21 metals, its reflectance near 633 nm missed the measured one by 4 percentage points in the median, but by 19 to 28 in copper, TiN and AuAl₂, and in an earlier test by 38 in VN."}, "notes": ["The spectrum is that of independent particles, without local fields or spin–orbit coupling. The free electrons' damping isn't calculated, but taken as 0.1 eV. The transitions between bands are smeared by 0.1 eV, and their lifetimes, which would smooth peaks and dips, are left out.", "A reflectance is a flat surface's at normal incidence, and the colour is that of its mirror reflection in daylight. They and ε are means over polarisations. The film is free-standing and has that mean ε, and the sunlight is AM1.5G. The sphere is far smaller than the wavelength, and a value for a range is a mean over photon energy.", "r²SCAN misplaces the f levels of La, so the transitions from or to them are unreliable.", "The lowest plasmon is taken as the first energy at which ε₁ rises through zero with an ε₂ under 2, or under 5 if that zero is sharp."], "values": {"unscreened_plasma_energy_of_free_electrons_eV": 2.82, "least_unscreened_plasma_energy_over_polarisations_eV": 2.16, "polarisation_of_plasmon_and_onset": "across c", "lowest_plasmon_eV": null, "interband_onset_eV": null, "reflectance_percent": {"450 nm": 56, "550 nm": 61, "633 nm": 63, "650 nm": 63}, "permittivity_at_633_nm": {"ε1": -5.9, "ε2": 27}, "interband_ε2": {"0.5 eV": 86, "0.75 eV": 42, "1 eV": 35, "1.25 eV": 38, "1.5 eV": 44, "2 eV": 26, "3 eV": 15, "5 eV": 7.9}, "plasmonic_quality_−ε1/ε2_at_633_nm": 0.21, "colour_CIELAB": {"L*": 82, "a*": 1, "b*": 4, "C*": 4}, "sunlight_absorbed_by_an_opaque_piece_percent": 38, "daylight_through_a_10_nm_film_percent": 19, "width_of_hyperbolic_range_eV": 0.0, "absorption_of_a_small_sphere_in_water_um2_per_um3": {"400 to 700 nm": 14, "700 to 1350 nm": 3.7}, "mean_interband_ε2_from_800_to_2500_nm": 44}, "structure": {"cell": {"a": 5.44, "c": 26.747}, "sites": [["La", "3a", 0, 0, 0], ["La", "6c", 0, 0, 0.1387], ["Rh", "6c", 0, 0, 0.3323], ["Pt", "3b", 0, 0, 0.5], ["Pt", "18h", 0.1653, 0.8347, 0.2516]], "relaxed_in": "r²SCAN", "starting_structure": "a calculated one from the Alexandria database"}, "ground_state": {"method": "r²SCAN", "program": "dft", "energy_above_hull_meV_per_atom": 15, "magnetic_order": "none"}, "notes_on_the_results": {"notes": ["The free electrons' plasma energy is 2.82 eV (3.1 across c and 2.2 along c). The plasmon is given for light polarised across c, where the crystal conducts best. That polarisation's ε₁ first rises through zero at 0.96 eV, but with an ε₂ of 34 that is too damped to count as a plasmon. That polarisation has no plasmon up to 24 eV.", "Up to 8 eV, the mean ε₂ of the transitions between bands has a local peak of 45 at 1.4 eV. For light polarised across c, the ε₂ of the transitions between bands is already over 1 at 0.3 eV, the lowest energy that is looked at, so no onset is given.", "At 633 nm, by axis, ε is −0.27 + 27i across c and −17 + 28i along c. Depending on the polarisation, it reflects 58% across c and 71% along c, a contrast of 13 points.", "The absorption of a small sphere of it in water has no strong, clear peak between 0.5 and 5 eV, but rises to 63 μm² per μm³ by 5 eV. The sphere's plasmon needs ε₁ near −3.5 and a small ε₂.", "From 1.48 eV to 1.90 eV, ε₁ is negative for one polarisation and positive for another, and that is the widest of several such stretches. But to count as hyperbolic it has to be larger in size than ε₂ in both, and no such range is 0.05 eV wide. Within that stretch it comes nearest at 1.52 eV, where ε is 2.9 + 36i across c and −5.9 + 60i along c."]}, "run_times": {"this_property": ["r²SCAN single point with independent-particle optics (12 atoms, 256 k-points, 245 bands, k·p interpolation between the k-points): 3.5 min on 4 vCPUs (AMD EPYC)."]}}